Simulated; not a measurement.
{"formula": "Y4Co3Al16", "space_group": "P4/mmm", "property": "optical response and colour of a metal", "method": {"name": "r²SCAN", "program": "dft", "known_error": "In our tests on 21 metals, its reflectance near 633 nm missed the measured one by 4 percentage points in the median, but by 19 to 28 in copper, TiN and AuAl₂, and in an earlier test by 38 in VN."}, "notes": ["The spectrum is that of independent particles, without local fields or spin–orbit coupling. The free electrons' damping isn't calculated, but taken as 0.1 eV. The transitions between bands are smeared by 0.1 eV, and their lifetimes, which would smooth peaks and dips, are left out.", "A reflectance is a flat surface's at normal incidence, and the colour is that of its mirror reflection in daylight. They and ε are means over polarisations. The film is free-standing and has that mean ε, and the sunlight is AM1.5G. The sphere is far smaller than the wavelength, and a value for a range is a mean over photon energy.", "The lowest plasmon is taken as the first energy at which ε₁ rises through zero with an ε₂ under 2, or under 5 if that zero is sharp. The strongest peak of energy loss can lie far higher. Over 8 eV ε₁ often grazes zero, so the plasmon can be many eV wide, and another zero could have counted. Its energy hasn't been tested against measurement.", "The remaining notes are on the crystal's structure and ground state.", "r²SCAN puts the magnetic metals Cr, Fe and Co too low in energy beside many of their compounds, so one that has been made can seem unstable, most of all where that element is among its competing phases."], "values": {"unscreened_plasma_energy_of_free_electrons_eV": 2.66, "least_unscreened_plasma_energy_over_polarisations_eV": 1.42, "polarisation_of_plasmon_and_onset": "across c", "lowest_plasmon_eV": 15.56, "interband_onset_eV": null, "reflectance_percent": {"450 nm": 53, "550 nm": 54, "633 nm": 53, "650 nm": 52}, "permittivity_at_633_nm": {"ε1": 7.1, "ε2": 24}, "interband_ε2": {"0.5 eV": 34, "0.75 eV": 35, "1 eV": 41, "1.25 eV": 28, "1.5 eV": 29, "2 eV": 24, "3 eV": 18, "5 eV": 9.8}, "colour_CIELAB": {"L*": 78, "a*": -1, "b*": 1, "C*": 1}, "sunlight_absorbed_by_an_opaque_piece_percent": 44, "daylight_through_a_10_nm_film_percent": 19, "width_of_hyperbolic_range_eV": 0.0, "absorption_of_a_small_sphere_in_water_um2_per_um3": {"400 to 700 nm": 12, "700 to 1350 nm": 4.4}, "mean_interband_ε2_from_800_to_2500_nm": 34}, "structure": {"cell": {"a": 5.995, "c": 11.119}, "sites": [["Y", "4i", 0, 0.5, 0.193], ["Co", "1a", 0, 0, 0], ["Co", "2e", 0, 0.5, 0.5], ["Al", "2g", 0, 0, 0.2136], ["Al", "2h", 0.5, 0.5, 0.1927], ["Al", "4j", 0.2756, 0.2756, 0], ["Al", "8r", 0.2495, 0.2495, 0.3853]], "relaxed_in": "r²SCAN", "starting_structure": "a calculated one from the Alexandria database"}, "ground_state": {"method": "r²SCAN", "program": "dft", "energy_above_hull_meV_per_atom": 16, "magnetic_order": "none"}, "notes_on_the_results": {"notes": ["The free electrons' plasma energy is 2.66 eV (3.1 across c and 1.4 along c). The plasmon is given for light polarised across c, where the crystal conducts best. That polarisation's ε₁ first rises through zero at 0.52 eV, but with an ε₂ of 39 that is too damped to count as a plasmon. The lowest zero that is sharp, or has little loss, is the plasmon at 15.56 eV.", "Up to 8 eV, the mean ε₂ of the transitions between bands has a local peak of 41 at 0.9 eV. For light polarised across c, the ε₂ of the transitions between bands is already over 1 at 0.3 eV, the lowest energy that is looked at, so no onset is given. A clear window, in which it stays under 1 just above the plasmon, is looked for only where the plasmon lies under 5 eV.", "The absorption of a small sphere of it in water has no strong, clear peak between 0.5 and 5 eV, but rises to 54 μm² per μm³ by 5 eV. The sphere's plasmon needs ε₁ near −3.5 and a small ε₂.", "From 2.77 eV to 3.43 eV, ε₁ is negative for one polarisation and positive for another, and that is the widest of several such stretches. But to count as hyperbolic it has to be larger in size than ε₂ in both, and no such range is 0.05 eV wide. Within that stretch it comes nearest at 3.00 eV, where ε is 1.6 + 17i across c and −2.9 + 21i along c."]}, "run_times": {"this_property": ["r²SCAN single point with independent-particle optics (23 atoms, 150 k-points, 75-point k-mesh for the optics, 226 bands, k·p interpolation between the k-points): 2.4 min on 4 vCPUs (AMD EPYC)."]}}